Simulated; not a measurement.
{"formula": "Pr3Au6Sn5", "space_group": "Pmmn", "property": "Bader charges", "method": {"name": "r²SCAN, with Bader's analysis of the density", "program": "our DFT code", "known_error": "In our tests on ten compounds of lanthanides with 4f in the core, our DFT code's charge on the lanthanide was 0.03 to 0.08 e higher than VASP's, and no other element's differed by more."}, "notes": ["Sites are numbered by element in the order of the structure's list, and are given only where an element's atoms differ by 0.05 e or more.", "A Bader charge is not an oxidation state: in a salt it's usually smaller, and in an alloy it also counts how the atoms share the space.", "Our own script averages the atoms' charges, and gives any maximum of the density on a bond between two like atoms of a non-metal or metalloid to those atoms.", "Electrons between the atoms, as in an electride, count as an atom's unless the density has a maximum there.", "The values leave out spin–orbit coupling.", "The remaining notes are on the crystal's structure and ground state.", "Pr is calculated as trivalent, with its 4f electrons held in the core, so their moment and levels are left out. Its PAW file is pslibrary's, regenerated with an added f projector that was set by agreement with VASP.", "The ground state's values with spin–orbit coupling are our DFT code's without it, plus the changes that VASP finds in r²SCAN, since our DFT code can't add it with our PAW files that hold 4f electrons in the core."], "values": {"mean_charges_e": {"Pr": 1.58, "Au": -0.92, "Sn": 0.15}, "charges_of_unlike_sites_e": {"Au1": -0.75, "Au2": -0.77, "Au3": -0.93, "Au4": -1.08, "Sn1": 0.07, "Sn2": 0.17, "Sn3": 0.18}, "mean_basin_volumes_Å3": {"Pr": 21.6, "Au": 24.7, "Sn": 22.6}}, "structure": {"origin_choice": 2, "cell": {"a": 4.575, "b": 13.609, "c": 10.475}, "sites": [["Pr", "2a", 0.25, 0.25, 0.2441], ["Pr", "4e", 0.25, 0.5691, 0.2456], ["Au", "2b", 0.25, 0.75, 0.0358], ["Au", "2b", 0.25, 0.75, 0.4522], ["Au", "4e", 0.25, 0.1033, 0.979], ["Au", "4e", 0.25, 0.5831, 0.6217], ["Sn", "2a", 0.25, 0.25, 0.7825], ["Sn", "4e", 0.25, 0.1116, 0.5225], ["Sn", "4e", 0.25, 0.5869, 0.8767]], "relaxed_in": "r²SCAN", "starting_structure": "a calculated one from the Materials Project"}, "ground_state": {"method": "r²SCAN", "program": "our DFT code", "energy_above_hull_meV_per_atom": 0, "magnetic_order_without_4f_moments": "none"}, "run_times": {"this_property": ["Our DFT code, r²SCAN single point with Bader charges (28 atoms, 144 k-points): 2.2 min on 16 vCPUs (Intel Xeon)."]}}